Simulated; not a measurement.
{"material": "amorphous Ge₁₃Se₅₇S₃₀", "family": "infrared chalcogenide glasses", "design": {"base": "Se", "second": "S", "second_percent": 30, "third": "Ge", "third_percent": 13, "fourth": null, "fourth_percent": 0}, "nominal_atomic_percent": {"Ge": 13.0, "S": 30.0, "Se": 57.0}, "method": "One cell of this glass, which learned potentials quenched from the melt and DFT then relaxed. One cell's values scatter about the glass's. The melts were cooled under a load, which was chosen to bring six trial glasses near their measured densities. So fast a quench leaves more disorder than a real glass has, and the composition may really crystallise or unmix. VASP then calculated the cells in r²SCAN+rVV10 at one k-point, without spin. A cell counts as relaxed if no force is over 0.15 eV/Å. A learned potential proposes how the ions follow a strain or a field, and directions in which it slides are pinned. That can leave one cell's modulus a fifth too high. The moduli are Voigt's averages, an upper bound. Neighbours are counted within 0.4 Å of the sum of their covalent radii but not across four-membered rings, and their means are over the atoms. The mean bond length averages each kind of bond's median. The formation energy is from the elements' crystals and molecules, whose runs had their own cutoff and k-meshes, with no correction. The electrons' responses are plain r²SCAN's. The spectrum is of independent electrons on a finer mesh, with the empty bands raised by HSE06's shift. Tauc's line is fitted where α is 100,000 to 400,000 per cm. The index is at 1550 nm, from that spectrum alone. The index leaves out the defects' absorption, below the Tauc gap or under 0.25 eV in r²SCAN. A nearly gapless cell's index can be a fifth from the others'.", "check_against_measurements": {"summary": "Against measurements on chalcogenide films and glasses, this method's mean error, and its root-mean-square error in a change, were: density 3% low and 4% (32 cases, and 1 with no value); Young's modulus 14% low and 20% (32 cases); index 7% high and 11% (18 cases); dielectric constant κ 4% high and 24% (8 cases, and 2 with no value); Tauc gap 22% low and 29% (27 cases). Over amorphous materials of all sorts, they were 1% high and 2% for 50 bond lengths, and 1% high and 13% for 53 coordination numbers. Between like materials the Tauc gap did no better than predicting no change. There were too few cases to judge dielectric constant κ. No formation energy or thermal conductivity was compared.", "properties": {"density": {"bar": "met", "least_change_taken_as_resolved": "10%"}, "Young's modulus": {"bar": "missed, with an error in a change of 20%, against a bar of 13% and 44% for predicting no change", "least_change_taken_as_resolved": "22%"}, "refractive index": {"bar": "missed, with an error in a change of 11%, against a bar of 3.5% and 22% for predicting no change", "least_change_taken_as_resolved": "13%"}, "mean bond length": {"bar": "missed, with an error in a change of 2.7% among films, against a bar of 2% and 22% for predicting no change", "least_change_taken_as_resolved": "4%"}, "mean coordination number": {"bar": "missed, with an error in a change of 13% (15% among films), against a bar of 10% and 69% for predicting no change", "least_change_taken_as_resolved": "17%"}}, "failed": {"Tauc gap, between like materials": "an error in a change of 29%, against a bar of 9% and 24% for predicting no change"}}, "atoms_in_the_cell": {"Ge": 13, "S": 30, "Se": 57}, "density_g_per_cm3": 3.595, "youngs_modulus_gpa": 12.726, "mean_coordination": 2.24, "mean_bond_length_angstrom": 2.296, "formation_energy_ev_per_atom": -0.028, "static_dielectric_constant": 10.135, "refractive_index": 2.381, "tauc_gap_ev": 1.735, "bulk_modulus_gpa": 10.378, "shear_modulus_gpa": 4.911, "electronic_dielectric_constant": 6.31, "hse06_gap_between_levels_at_gamma_ev": 0.919, "failures": [], "structure_from_the_learned_potential": {"cubic_cell_side_angstrom": 14.329, "positions_angstrom": {"Ge": [[14.146, 3.802, 10.518], [7.355, 13.264, 7.614], [1.384, 6.016, 11.98], [6.889, 11.036, 9.571], [10.773, 3.093, 4.1], [4.666, 4.593, 11.161], [9.287, 5.362, 6.076], [10.318, 0.484, 6.531], [12.484, 1.68, 9.366], [11.231, 8.768, 9.036], [13.632, 8.681, 11.279], [14.042, 10.458, 8.018], [0.091, 12.847, 6.244]], "S": [[9.484, 7.652, 6.406], [11.984, 3.781, 9.973], [13.67, 12.647, 8.324], [1.354, 4.915, 6.126], [12.081, 10.099, 12.095], [12.359, 9.249, 7.191], [6.28, 10.494, 12.851], [2.696, 12.001, 3.428], [0.528, 7.893, 12.923], [8.08, 5.136, 4.322], [4.848, 6.81, 1.734], [3.722, 1.874, 7.743], [11.36, 10.692, 10.265], [1.488, 4.211, 2.836], [8.252, 11.214, 7.804], [0.149, 7.428, 2.407], [2.509, 10.387, 2.254], [0.37, 1.805, 9.714], [12.346, 10.295, 1.885], [6.081, 8.598, 6.036], [0.282, 4.534, 4.407], [8.026, 14.069, 1.829], [8.555, 12.174, 1.24], [9.299, 1.622, 4.9], [4.404, 8.347, 0.441], [1.477, 0.184, 5.698], [10.084, 7.091, 13.591], [10.831, 3.032, 0.563], [11.367, 4.577, 5.667], [9.196, 8.082, 8.381]], "Se": [[5.204, 6.655, 5.431], [3.159, 7.417, 4.579], [0.08, 12.559, 12.018], [4.776, 5.223, 8.851], [11.395, 0.078, 10.759], [12.214, 7.073, 10.313], [12.438, 1.41, 7.028], [0.943, 9.568, 9.818], [12.63, 1.84, 3.218], [8.561, 4.328, 8.113], [12.316, 6.692, 2.157], [1.656, 7.099, 6.326], [8.376, 1.131, 13.005], [6.188, 11.713, 4.534], [11.749, 7.749, 4.126], [6.997, 5.966, 8.757], [2.151, 13.493, 11.356], [1.028, 10.64, 6.061], [5.674, 8.987, 9.591], [3.687, 2.684, 13.781], [8.362, 7.665, 2.212], [3.545, 12.968, 13.146], [4.656, 10.224, 1.51], [9.162, 8.791, 0.296], [12.896, 3.163, 1.291], [7.992, 11.334, 11.651], [1.412, 6.077, 1.4], [0.134, 4.198, 12.828], [12.658, 13.076, 4.632], [10.789, 9.801, 3.467], [12.06, 12.373, 1.423], [6.876, 6.094, 1.302], [6.809, 4.371, 12.127], [7.067, 1.82, 11.315], [4.274, 3.446, 4.587], [10.257, 12.459, 14.201], [4.304, 0.291, 2.761], [3.209, 14.176, 7.111], [12.963, 0.006, 12.523], [9.025, 7.117, 11.634], [1.175, 5.556, 9.659], [9.673, 4.132, 2.248], [4.343, 10.96, 12.021], [1.997, 1.061, 14.26], [6.818, 6.975, 12.242], [3.449, 2.567, 11.427], [5.603, 13.019, 9.193], [5.403, 2.622, 6.498], [5.381, 2.403, 2.823], [8.867, 0.592, 8.409], [6.679, 0.493, 0.278], [10.774, 12.54, 5.886], [2.114, 0.94, 2.252], [6.781, 13.806, 5.363], [3.955, 11.394, 5.219], [3.64, 6.265, 12.532], [4.682, 9.429, 7.491]]}}, "structure_relaxed_by_dft": {"cubic_cell_side_angstrom": 14.357, "positions_angstrom": {"Ge": [[14.234, 3.73, 10.699], [7.399, 13.194, 7.583], [1.412, 6.043, 12.011], [6.874, 10.915, 9.503], [10.736, 3.02, 4.064], [4.708, 4.585, 11.32], [9.254, 5.322, 6.101], [10.372, 0.505, 6.661], [12.562, 1.614, 9.507], [11.289, 8.746, 8.982], [13.745, 8.702, 11.184], [14.078, 10.475, 7.921], [0.14, 12.931, 6.199]], "S": [[9.468, 7.633, 6.38], [12.034, 3.636, 10.335], [13.78, 12.675, 8.291], [1.205, 4.884, 6.1], [12.215, 10.181, 11.961], [12.396, 9.227, 7.121], [6.357, 10.289, 12.82], [2.758, 12.022, 3.412], [0.565, 7.949, 12.895], [7.804, 4.933, 4.589], [4.584, 6.796, 1.782], [3.914, 1.813, 7.685], [11.449, 10.718, 10.139], [1.398, 4.274, 2.815], [8.276, 11.128, 7.765], [0.115, 7.542, 2.477], [2.529, 10.403, 2.255], [0.429, 1.754, 9.817], [12.491, 10.53, 2.095], [6.063, 8.477, 6.01], [0.156, 4.647, 4.348], [7.68, 14.283, 1.267], [8.303, 12.333, 1.195], [9.312, 1.575, 5.004], [4.353, 8.343, 0.431], [1.494, 0.278, 5.675], [10.171, 7.926, 13.94], [10.887, 2.954, 0.563], [11.332, 4.651, 5.492], [9.233, 8.055, 8.366]], "Se": [[5.099, 6.576, 5.339], [3.028, 7.444, 4.649], [0.241, 12.44, 11.882], [5.005, 4.95, 8.99], [11.552, 14.257, 10.836], [12.298, 7.068, 10.281], [12.427, 1.566, 7.153], [1.016, 9.54, 9.677], [12.632, 1.828, 3.221], [8.865, 4.378, 8.268], [12.305, 7.025, 1.865], [1.582, 7.045, 6.436], [8.617, 1.323, 12.63], [6.223, 11.67, 4.503], [11.407, 7.624, 3.863], [7.178, 5.885, 8.943], [2.328, 13.43, 11.374], [0.97, 10.691, 5.911], [5.647, 8.871, 9.563], [3.664, 2.737, 13.98], [8.172, 7.19, 2.551], [3.611, 12.8, 13.227], [4.668, 10.205, 1.525], [8.749, 8.854, 0.924], [12.906, 3.27, 1.355], [7.998, 11.194, 11.607], [1.431, 6.233, 1.482], [0.29, 4.208, 12.984], [12.67, 13.28, 4.677], [11.059, 10.05, 3.745], [11.871, 12.515, 1.495], [6.547, 5.881, 1.477], [6.758, 4.535, 12.585], [7.689, 2.807, 11.165], [4.152, 3.507, 4.585], [10.112, 12.249, 14.285], [4.217, 0.33, 2.778], [3.365, 14.213, 6.884], [13.127, 14.157, 12.563], [9.063, 7.706, 11.912], [1.149, 5.502, 9.723], [9.625, 3.936, 2.148], [4.378, 10.794, 12.024], [2.061, 0.973, 14.285], [6.938, 7.409, 12.448], [3.633, 2.499, 11.609], [5.615, 12.914, 9.14], [5.482, 2.719, 6.36], [5.146, 2.51, 2.724], [8.871, 0.473, 8.515], [6.721, 0.297, 13.684], [10.884, 12.608, 6.007], [1.994, 0.876, 2.25], [6.871, 13.752, 5.324], [3.987, 11.363, 5.189], [3.686, 6.394, 12.478], [4.664, 9.304, 7.459]]}}, "run_times": ["melt and quench on a learned NEP in LAMMPS, and an anneal on PET-MAD-S 1.6, 6 runs (100 atoms): 943 to 1,078 s each on 4 vCPUs (AMD EPYC).", "r²SCAN+rVV10 relaxation in VASP, 6 runs (100 atoms): 916 to 2,872 s each on 16 vCPUs (AMD EPYC, Intel Xeon).", "r²SCAN response to a field in VASP, 4 runs (100 atoms): 2,133 to 2,995 s each on 16 vCPUs (AMD EPYC, Intel Xeon).", "r²SCAN+rVV10 force constants in VASP, 4 runs (100 atoms): 514 to 1,040 s each on 16 vCPUs (AMD EPYC, Intel Xeon).", "r²SCAN+rVV10 elastic constants in VASP, 6 runs (100 atoms): 970 to 1,637 s each on 16 vCPUs (AMD EPYC, Intel Xeon).", "HSE06 levels in VASP, 4 runs (100 atoms): 155 to 253 s each on 16 vCPUs (AMD EPYC, Intel Xeon).", "r²SCAN optical spectrum in VASP, 4 runs (100 atoms): 461 to 1,306 s each on 16 vCPUs (AMD EPYC, Intel Xeon)."]}